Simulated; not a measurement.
{"material": "amorphous Sn₅₄Zn₃₅In₁₁ oxide", "family": "amorphous oxide semiconductors", "design": {"base": "Sn", "second": "Zn", "second_percent": 35, "third": "In", "third_percent": 11, "fourth": null, "fourth_percent": 0}, "nominal_atomic_percent": {"In": 4.24, "O": 61.46, "Sn": 20.81, "Zn": 13.49}, "method": "One cell of this glass, which learned potentials quenched from the melt and DFT then relaxed. One cell's values scatter about the glass's. Springs kept the hot anions from pairing. So fast a quench leaves more disorder than a real glass has, and the composition may really crystallise or unmix. VASP then calculated the cells in r²SCAN+rVV10 at one k-point, without spin. A cell counts as relaxed if no force is over 0.15 eV/Å. A learned potential proposes how the ions follow a strain or a field, and directions in which it slides are pinned. That can leave one cell's modulus a fifth too high. The moduli are Voigt's averages, an upper bound. Neighbours are counted within 1.32 times the cation's usual distance to its three nearest anions, and their means are over the cations. The mean bond length averages each kind of bond's median. The formation energy is from the elements' crystals and molecules, whose runs had their own cutoff and k-meshes, with no correction. The electrons' responses are plain r²SCAN's. ε∞ is from our DFT code, by perturbation theory on a 3×3×3 mesh, with the cells as VASP had relaxed them. The ions' part of κ is VASP's, with Born charges from a finite field at one k-point. The spectrum is VASP's, of independent electrons on a 3×3×3 mesh, with the empty bands raised by HSE06's shift. Tauc's line is fitted where α is 30,000 to 200,000 per cm, and no gap is given where it ends well below the cells' lowest transitions. The index is at 633 nm, from our DFT code's ε∞, with that spectrum's dispersion.", "check_against_measurements": {"summary": "Against measurements on dense films and bulk glasses of oxides and oxynitrides, this method's mean error, and its root-mean-square error in a change, were: density 1% low and 5% (45 cases); Young's modulus 18% low and 21% (29 cases); index 1% high and 3% (34 cases); dielectric constant κ 3% low and 37% (76 cases); Tauc gap 13% low and 23% (31 cases, and 1 with no value). Over amorphous materials of all sorts, they were 1% high and 2% for 50 bond lengths, and 1% high and 13% for 53 coordination numbers. No formation energy or thermal conductivity was compared. Those cases had ε∞ from VASP's finite field at one k-point, so the index and κ with our DFT code's ε∞ haven't been compared with measurements.", "properties": {"density": {"bar": "met", "least_change_taken_as_resolved": "12%"}, "Young's modulus": {"bar": "missed, with an error in a change of 21% (23% among films), against a bar of 11% and 64% for predicting no change", "least_change_taken_as_resolved": "26%"}, "refractive index": {"bar": "missed, with an error in a change of 4.1% among films, against a bar of 3.5% and 19% for predicting no change", "least_change_taken_as_resolved": "7%"}, "dielectric constant κ": {"bar": "missed, with an error in a change of 37% (45% among films), against a bar of 15% and 90% for predicting no change", "least_change_taken_as_resolved": "57%"}, "mean bond length": {"bar": "missed, with an error in a change of 2.7% among films, against a bar of 2% and 22% for predicting no change", "least_change_taken_as_resolved": "4%"}, "mean coordination number": {"bar": "missed, with an error in a change of 13% (15% among films), against a bar of 10% and 69% for predicting no change", "least_change_taken_as_resolved": "17%"}}}, "atoms_in_the_cell": {"In": 4, "O": 61, "Sn": 21, "Zn": 13}, "density_g_per_cm3": 6.414, "youngs_modulus_gpa": 123.24, "mean_coordination": 5.421, "mean_bond_length_angstrom": 2.06, "formation_energy_ev_per_atom": -1.717, "static_dielectric_constant": 14.346, "refractive_index": 2.132, "bulk_modulus_gpa": 112.493, "shear_modulus_gpa": 46.774, "electronic_dielectric_constant": 4.313, "hse06_gap_between_levels_at_gamma_ev": 2.411, "failures": [], "structure_from_the_learned_potential": {"cubic_cell_side_angstrom": 10.742, "positions_angstrom": {"In": [[6.163, 2.275, 3.423], [10.048, 5.598, 1.43], [0.622, 2.233, 7.153], [3.824, 1.325, 8.718]], "O": [[0.377, 6.603, 3.355], [3.653, 3.074, 2.704], [10.355, 2.106, 8.897], [2.944, 2.039, 10.41], [9.518, 8.083, 1.545], [4.032, 5.092, 5.897], [5.53, 0.737, 7.077], [1.919, 3.851, 4.399], [7.981, 1.545, 9.995], [3.094, 10.721, 7.226], [6.621, 9.75, 1.068], [10.33, 0.639, 0.686], [6.019, 7.05, 0.585], [10.425, 0.55, 6.378], [3.966, 5.114, 0.156], [10.301, 3.492, 5.876], [6.199, 8.561, 6.625], [5.79, 3.115, 0.236], [3.87, 5.79, 8.366], [7.942, 2.688, 7.485], [3.344, 7.898, 6.569], [1.19, 6.517, 0.817], [9.619, 6.595, 10.182], [1.13, 2.579, 1.472], [3.821, 8.435, 1.601], [5.053, 3.197, 8.167], [0.022, 1.211, 3.521], [7.371, 8.428, 9.432], [1.487, 7.56, 9.103], [9.366, 7.361, 7.435], [1.177, 5.852, 6.143], [5.615, 6.791, 4.806], [2.255, 10.458, 9.556], [2.211, 0.91, 4.9], [4.666, 2.412, 5.082], [1.011, 9.056, 6.694], [7.95, 5.727, 2.086], [6.903, 4.37, 5.574], [6.37, 5.95, 7.938], [3.259, 6.216, 2.985], [4.881, 10.048, 4.272], [2.563, 0.431, 2.238], [4.55, 8.659, 8.858], [1.302, 4.783, 8.718], [1.207, 9.207, 1.067], [9.684, 9.239, 5.016], [5.48, 0.241, 9.699], [5.77, 4.473, 3.135], [9.399, 3.754, 0.431], [7.344, 4.871, 9.947], [5.268, 1.069, 2.017], [9.19, 4.966, 8.15], [9.026, 5.905, 4.871], [7.516, 7.912, 3.456], [1.761, 8.855, 4.009], [8.16, 10.414, 7.514], [7.804, 2.188, 1.994], [7.22, 1.641, 5.064], [2.595, 2.659, 7.249], [10.203, 9.515, 9.173], [10.081, 4.026, 2.927]], "Sn": [[3.851, 4.583, 3.991], [0.588, 10.387, 4.728], [9.88, 2.266, 1.851], [7.158, 5.744, 4.037], [5.015, 6.866, 6.78], [2.615, 4.649, 7.232], [1.632, 0.633, 0.48], [1.946, 2.105, 3.244], [1.966, 7.755, 2.312], [0.077, 8.187, 10.547], [8.062, 6.626, 8.852], [7.554, 8.007, 1.4], [2.603, 8.998, 8.173], [5.379, 4.728, 9.433], [6.327, 9.767, 8.215], [8.79, 3.316, 9.275], [0.145, 4.892, 4.557], [6.531, 1.079, 0.5], [4.08, 0.483, 5.608], [6.161, 2.704, 6.523], [9.785, 9.268, 7.164]], "Zn": [[4.236, 10.19, 2.431], [8.582, 1.153, 6.245], [9.514, 7.71, 3.875], [2.325, 5.861, 10.012], [5.047, 8.773, 10.726], [0.113, 6.14, 7.977], [4.558, 6.429, 1.585], [8.642, 4.4, 6.387], [7.3, 4.139, 1.126], [3.89, 3.169, 0.831], [6.204, 8.727, 4.662], [1.768, 7.607, 5.513], [9.523, 0.458, 9.653]]}}, "structure_relaxed_by_dft": {"cubic_cell_side_angstrom": 10.735, "positions_angstrom": {"In": [[6.152, 2.267, 3.418], [10.051, 5.567, 1.426], [0.624, 2.24, 7.158], [3.83, 1.333, 8.714]], "O": [[0.384, 6.595, 3.349], [3.651, 3.065, 2.705], [10.354, 2.098, 8.905], [2.931, 2.032, 10.402], [9.518, 8.11, 1.56], [4.034, 5.093, 5.894], [5.532, 0.75, 7.062], [1.908, 3.852, 4.392], [7.974, 1.536, 9.989], [3.088, 10.72, 7.226], [6.624, 9.741, 1.046], [10.313, 0.627, 0.689], [6.022, 7.032, 0.578], [10.425, 0.55, 6.382], [3.966, 5.111, 0.165], [10.291, 3.491, 5.88], [6.205, 8.556, 6.613], [5.785, 3.104, 0.235], [3.872, 5.79, 8.365], [7.936, 2.691, 7.489], [3.345, 7.892, 6.561], [1.189, 6.5, 0.817], [9.588, 6.6, 10.208], [1.116, 2.587, 1.473], [3.823, 8.421, 1.601], [5.051, 3.205, 8.17], [0.009, 1.2, 3.522], [7.369, 8.417, 9.418], [1.481, 7.543, 9.09], [9.356, 7.354, 7.428], [1.183, 5.844, 6.138], [5.607, 6.792, 4.79], [2.25, 10.43, 9.559], [2.214, 0.915, 4.893], [4.659, 2.433, 5.079], [1.012, 9.047, 6.688], [7.96, 5.721, 2.083], [6.89, 4.397, 5.584], [6.368, 5.953, 7.934], [3.258, 6.201, 2.99], [4.88, 10.063, 4.274], [2.552, 0.434, 2.233], [4.548, 8.655, 8.843], [1.305, 4.765, 8.714], [1.215, 9.192, 1.075], [9.677, 9.233, 5.004], [5.475, 0.246, 9.684], [5.772, 4.472, 3.129], [9.394, 3.741, 0.436], [7.339, 4.867, 9.946], [5.26, 1.057, 2.016], [9.205, 4.962, 8.159], [9.023, 5.91, 4.87], [7.498, 7.913, 3.433], [1.758, 8.85, 4.006], [8.154, 10.416, 7.506], [7.795, 2.168, 2.001], [7.229, 1.677, 5.058], [2.607, 2.654, 7.239], [10.193, 9.493, 9.163], [10.061, 4.015, 2.937]], "Sn": [[3.851, 4.57, 3.995], [0.591, 10.383, 4.729], [9.861, 2.252, 1.856], [7.16, 5.751, 4.029], [5.019, 6.862, 6.763], [2.621, 4.647, 7.231], [1.618, 0.627, 0.474], [1.935, 2.11, 3.239], [1.969, 7.735, 2.318], [0.085, 8.178, 10.544], [8.065, 6.615, 8.846], [7.559, 8.001, 1.376], [2.599, 8.989, 8.163], [5.375, 4.735, 9.437], [6.328, 9.764, 8.206], [8.782, 3.308, 9.277], [0.137, 4.894, 4.556], [6.524, 1.069, 0.5], [4.074, 0.503, 5.61], [6.16, 2.72, 6.523], [9.775, 9.263, 7.152]], "Zn": [[4.22, 10.176, 2.434], [8.589, 1.172, 6.234], [9.511, 7.733, 3.824], [2.324, 5.847, 10.012], [5.034, 8.759, 10.714], [0.131, 6.148, 7.96], [4.567, 6.417, 1.596], [8.635, 4.413, 6.392], [7.275, 4.138, 1.142], [3.884, 3.158, 0.833], [6.198, 8.73, 4.648], [1.77, 7.597, 5.505], [9.508, 0.443, 9.633]]}}, "run_times": ["r²SCAN response to a field in our DFT code, 4 runs (99 to 101 atoms): 28 to 36 s each on one H100."]}